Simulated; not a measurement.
{"formula": "Sr3Mo2N6", "space_group": "Imm2", "property": "relaxed structure and formation energy", "method": {"name": "r²SCAN", "program": "dft", "known_error": "On compounds other than oxides and halides in our tests, it missed measured formation enthalpies by 0.06 eV per atom and volumes by 1.6% on average. Its competing phases and elements may have used one too. Put on one zero, their energies agreed within 0.13 meV per atom in nine of ten, but about one magnetic run in fifty ended in another state."}, "notes": ["A learned potential took the relaxation's first steps, and DFT finished it. No distortion of lower symmetry was looked for, except any that an order of spins or orbitals brings, so the crystal may be unstable against one.", "The hull is built from a list of measured and predicted phases of these elements, in the same method. Most of those were relaxed by a learned potential and then loosely by DFT, which in a few left the potential's cell as it was.", "In our tests the cohesive energies of 22 transition metals missed by 0.4 eV per atom on average, and a compound carries its elements' errors in proportion.", "A label such as Sr1 counts that element's sites, in the structure's order.", "The formation energy is relative to fcc Sr (ferromagnetic in r²SCAN, unlike the real metal; the moments lower that metal by about 8 meV per Sr atom), bcc Mo and N₂ molecules.", "The gap in r²SCAN is typically 20 to 30% too narrow, by our tests."], "caution": "Some of these results are doubtful; see the notes after them.", "structure": {"cell": {"a": 3.575, "b": 20.623, "c": 4.77}, "sites": [["Sr", "2a", 0, 0, 0], ["Sr", "4d", 0, 0.1836, 0.0738], ["Mo", "4d", 0, 0.3939, 0.0537], ["N", "4d", 0, 0.0765, 0.439], ["N", "4d", 0, 0.3074, 0.9941], ["N", "4d", 0, 0.4054, 0.4257]], "relaxed_in": "r²SCAN", "before_relaxation": {"source": "a guess, made by putting other elements into another crystal's structure, and relaxing or resizing it with learned potentials", "space_group": "C2", "cell": {"a": 21.289, "b": 3.991, "c": 3.976, "beta": 99.87}, "sites": [["Sr", "2a", 0, 0, 0], ["Sr", "4c", 0.1836, 0.973, 0.1924], ["Mo", "4c", 0.1043, 0.4659, 0.6271], ["N", "4c", 0.0842, 0.5159, 0.0651], ["N", "4c", 0.0846, 0.012, 0.5619], ["N", "4c", 0.1911, 0.4812, 0.6912]]}}, "values": {"formation_energy_eV_per_atom": -0.975, "energy_above_hull_meV_per_atom": 0, "cohesive_energy_eV_per_atom": 5.1, "band_gap_eV": 1.43, "gap_is_direct": false, "least_direct_gap_eV": 1.73, "density_g_per_cm3": 5.09, "volume_Å3_per_atom": 15.98, "magnetic_order": "none", "dimensions_of_bonding": 3, "is_polar": true, "nearest_neighbours_Å": {"Mo–N": 1.79, "Sr–N": 2.58}, "neighbours": {"Sr1": "8 N (2 at 2.62, 4 at 2.67 and 2 at 3.11 Å)", "Sr2": "8 N (6 at 2.58 to 2.81 and 2 at 3.30 Å) [1 more N at 3.75 Å]", "Mo": "4 N (1 at 1.79, 1 at 1.81 and 2 at 1.97 Å) [MoN₄, with angles of 104, 105, 107 and 131°]", "N1": "2 Mo at 1.97 Å (131° apart) and 3 Sr (1 at 2.62, 1 at 2.81 and 1 at 3.11 Å)", "N2": "1 Mo at 1.81 Å and 5 Sr (1 at 2.58, 2 at 2.69 and 2 at 3.30 Å)", "N3": "1 Mo at 1.79 Å and 4 Sr (2 at 2.66 and 2 at 2.67 Å)"}, "shortest_distances_of_other_pairs_Å": {"Sr–Mo": 3.31, "Sr–Sr": 3.57, "Mo–Mo": 3.57}, "lowest_mixture_of_other_formulas": [{"formula": "Sr2Mo2N5", "space_group": "Pmm2", "share_of_atoms": 0.545, "formation_energy_eV_per_atom": -0.892, "structure_is_by_analogy": true}, {"formula": "Sr5Mo2N7", "space_group": "P-1", "share_of_atoms": 0.424, "formation_energy_eV_per_atom": -1.111, "structure_is_from": "the Materials Project"}, {"formula": "N2", "space_group": "Pa-3", "share_of_atoms": 0.03, "formation_energy_eV_per_atom": -0.016, "structure_is_from": "the Materials Project"}], "energy_above_that_mixture_meV_per_atom": -17}, "notes_on_the_results": {"notes": ["The crystal's relaxation moved far from the starting structure.", "The crystal's relaxation began in space group C2 with 11 atoms in the primitive cell, and ended within 0.03 Å of the higher symmetry of space group Imm2.", "Through its 8 N, Sr1 shares faces with 2 Sr, edges with 4 Sr and 4 Mo, and corners with 6 Sr and 4 Mo. Through its 8 N, Sr2 shares faces with 3 Sr, edges with 6 Sr and 4 Mo, and corners with 7 Sr and 1 Mo. Through its 4 N, Mo shares edges with 6 Sr, and corners with 3 Sr and 2 Mo (Mo–N–Mo 131°).", "Another structure of this formula, one built by analogy with a form of La₃Cr₂N₆, in space group C2, lies 9 meV per atom above the crystal.", "No moments survive from a start with parallel spins.", "The band gap is indirect, from a point near k = (0.27, 0.79, 0.48) to the zone-boundary point k = (0.5, 0.5, 0). The least direct gap lies at the zone-boundary point k = (0.5, 0, 0.5). Here k is in the reciprocal axes of the conventional cell."]}, "run_times": {"relaxation_and_ground_state": ["The learned potential PET-MAD, first guess at the structure, which DFT may not use (11 atoms): 13 s on 4 vCPUs (AMD EPYC).", "r²SCAN single point, 2 runs (11 atoms): 12 s (60 k-points, spin-polarised) and 24 s (336 k-points) on 4 vCPUs (AMD EPYC).", "r²SCAN relaxation, 2 runs (11 atoms): 11 s (96 k-points, 4 steps) and 25 s (100 k-points, 14 steps) on 16 vCPUs (AMD EPYC).", "r²SCAN single point with band energies, 2 runs (11 atoms, 64 k-points): 15 s (bands at 31 k-points) and 20 s (bands at 85 k-points) on 4 vCPUs (AMD EPYC).", "Together these used 15 vCPU-minutes."]}}